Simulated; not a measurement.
{"material": "LaTe on Cd₂SeTe(001)", "family": "metallic compounds on III–V and II–VI semiconductors", "design": {"semiconductor": "Cd2SeTe", "face": "(001)", "contact": "LaTe"}, "name": "LaTe on Cd₂SeTe(001)", "semiconductor": "Cd2SeTe", "semiconductor_face": "(001)", "contact": "LaTe", "contact_structure": "relaxed from COD 4344351", "contact_space_group": "Fm-3m", "spin": "none, so any magnetic order is left out", "terminating_element": null, "segregated_element": null, "method": "Periodic cells of alternating semiconductor and contact, each with two interfaces and its own orientation of the contact, which takes the strain. The learned potential PET-MAD chose each cell's endings and arrangement. Our DFT code then relaxed all but the semiconductor's middle in r²SCAN (PAW, 480 eV). A barrier joins r²SCAN's Fermi level to the bulk's HSE06 band edges through the electrostatic potential in that middle, with spin–orbit coupling in the valence edge. It and the interface energy are means of the cell's two interfaces. The interface energy is against the bulk semiconductor and the strained contact, whose strain energy is the learned potential's, at the chemical potentials given, which are in the middle of any range that is left free, and against the pure element for any added atoms. That with no reservoir has each cell at the potentials that favour it least, of those that the two crystals allow with the difference between the two mixed elements held as given. A relaxation has settled once its forces are under 0.12 eV/Å and the next step promises under 0.03 eV, or once they are under 0.35 eV/Å and two steps have gained under 0.03 eV.", "check_against_measurements": {"summary": "This method failed its comparison with measurements on such contacts. Against 47 published barriers of cleanly laid contacts on III–V crystals, nearly all pure metals and two on an antimony-covered face, it was 0.30 eV off (root mean square), and 0.19 eV too low on average. The difference between two contacts on one crystal was 0.22 eV off, which is worse than the 0.17 eV of predicting none, though the difference between two semiconductors under one metal did beat that. These compounds, the ordered alloys and interface energies are unchecked. So these values are this method's, and aren't known to be a real contact's.", "properties": {}}, "notes": ["every interface is clean and at 0 K; the search lets the outer 3 to 4 Å of each crystal mix, which for a reactive metal can take up most or all of the contact, as that may be only 11 Å thick", "the search is short and can miss the lowest arrangement, and the barriers have no image lowering or band bending", "the k-mesh is shifted to leave out the zone's centre, so states at a band's very edge aren't sampled; a negative barrier means that the Fermi level lies in the band, and its size is rough", "VASP supplied the band edges' small steps from the k-mesh to the true extrema, and the spin–orbit shift", "the two mixed elements' chemical potentials differ as the energies of formation of CdSe and CdTe do, or as nearly as the contact allows", "Cd₂SeTe is an ordered crystal, which stands for the alloy with equal parts", "a parent compound's calculated gap is 0.2 to 0.4 eV too narrow, so this crystal's is probably narrower than the real alloy's", "the comparison with measurements above has no II–VI crystal; in a separate one, electron barriers on ZnS, ZnTe and CdTe were nearly 0.4 eV too low"], "caution": "Some of these results are doubtful; see the notes after them.", "electron_barrier_eV": -0.33, "hole_barrier_eV": 1.42, "hse06_band_gap_eV": 1.1, "interface_energy_J_per_m2": -0.51, "interface_energy_with_no_reservoir_J_per_m2": -0.29, "values_are": "means over the cells", "cells_without_a_result": 0, "barrier_standard_error_eV": 0.14, "barrier_standard_error_is": "from the 0.14 eV by which such a contact's cells usually scatter", "chemical_potentials_against_the_elements_eV": {"Cd": -0.55, "Se": -0.95, "Te": -0.55, "La": -3.13}, "cells": [{"contact_face": "(100)", "contact_strains_percent": [-2.0, -2.0], "area_angstrom2": 40.5, "formula": "Cd16La10Se10Te18", "electron_barrier_eV": -0.33, "hole_barrier_eV": 1.42, "interface_energy_J_per_m2": -0.51, "k_mesh": [4, 4, 1], "largest_force_eV_per_angstrom": 0.026, "relaxation_settled": true, "thickest_mixed_layer_angstrom": 0.0, "contact_atoms": 20, "contact_atoms_over_3.6_angstrom_from_the_semiconductors": 16, "structure_from_the_learned_potential": {"lattice_angstrom": [[4.5, 4.501, 0.0], [-4.5, 4.501, 0.0], [-2.233, -2.262, 44.138]], "species": ["Te", "Te", "La", "La", "Se", "Se", "Cd", "Cd", "Te", "Te", "Cd", "Cd", "Se", "Se", "Cd", "Cd", "Te", "Te", "Cd", "Cd", "Se", "Se", "Cd", "Cd", "Te", "Te", "Cd", "Cd", "Se", "Se", "Cd", "Cd", "Te", "Te", "Cd", "Cd", "Se", "Se", "La", "La", "Te", "Te", "La", "La", "Te", "Te", "La", "La", "Te", "Te", "La", "La", "Te", "Te"], "cartesian_positions_angstrom": [[2.227, 6.755, -17.155], [2.227, 2.255, -17.155], [-0.022, 4.506, -16.218], [4.479, 4.506, -16.217], [-2.265, 4.503, -14.172], [2.235, 4.502, -14.173], [2.25, 6.753, -12.641], [-2.25, 6.753, -12.641], [-0.003, 2.255, -10.989], [-0.003, 6.756, -10.989], [-0.004, 4.505, -9.273], [-4.504, 4.505, -9.273], [2.246, 4.501, -7.816], [-2.255, 4.501, -7.816], [-2.25, 6.751, -6.324], [2.25, 6.751, -6.324], [0.0, 6.751, -4.631], [0.0, 2.25, -4.631], [0.0, 0.0, -2.94], [0.0, 4.501, -2.94], [2.25, 4.501, -1.47], [-2.25, 4.501, -1.47], [-2.25, 6.751, 0.0], [2.25, 6.751, 0.0], [0.0, 6.751, 1.693], [0.0, 2.25, 1.693], [0.0, 0.0, 3.384], [0.0, 4.501, 3.384], [2.25, 4.501, 4.854], [-2.25, 4.501, 4.854], [-2.25, 6.751, 6.324], [2.25, 6.751, 6.324], [-0.0, 6.743, 8.046], [-0.0, 2.242, 8.046], [0.007, 4.492, 9.694], [-4.493, 4.492, 9.694], [-2.245, 4.487, 11.224], [2.255, 4.486, 11.224], [-2.247, 2.24, 13.272], [-2.247, 6.741, 13.274], [0.004, 8.986, 14.219], [0.003, 4.485, 14.219], [0.001, 8.977, 17.424], [0.001, 4.477, 17.424], [2.251, 6.727, 17.239], [-2.249, 6.727, 17.238], [-2.255, 6.737, 20.607], [2.245, 6.737, 20.608], [-0.004, 4.487, 20.604], [-0.004, 8.988, 20.604], [-0.007, 8.997, 23.78], [-0.007, 4.497, 23.78], [2.245, 6.746, 23.982], [-2.255, 6.746, 23.981]]}, "structure_relaxed_in_r2scan": {"lattice_angstrom": [[4.5, 4.501, 0.0], [-4.5, 4.501, 0.0], [-2.247, -2.265, 43.876]], "species": ["Te", "Te", "La", "La", "Se", "Se", "Cd", "Cd", "Te", "Te", "Cd", "Cd", "Se", "Se", "Cd", "Cd", "Te", "Te", "Cd", "Cd", "Se", "Se", "Cd", "Cd", "Te", "Te", "Cd", "Cd", "Se", "Se", "Cd", "Cd", "Te", "Te", "Cd", "Cd", "Se", "Se", "La", "La", "Te", "Te", "La", "La", "Te", "Te", "La", "La", "Te", "Te", "La", "La", "Te", "Te"], "cartesian_positions_angstrom": [[2.25, 6.753, -17.015], [2.25, 2.252, -17.015], [-0.0, 4.502, -16.256], [4.5, 4.502, -16.256], [-2.25, 4.502, -14.143], [2.25, 4.502, -14.143], [2.252, 6.752, -12.665], [-2.248, 6.752, -12.665], [0.002, 2.252, -10.966], [0.002, 6.752, -10.966], [0.001, 4.502, -9.269], [-4.499, 4.502, -9.269], [2.251, 4.501, -7.798], [-2.249, 4.501, -7.798], [-2.25, 6.751, -6.324], [2.25, 6.751, -6.324], [0.0, 6.751, -4.631], [0.0, 2.25, -4.631], [0.0, 0.0, -2.94], [0.0, 4.501, -2.94], [2.25, 4.501, -1.47], [-2.25, 4.501, -1.47], [-2.25, 6.751, 0.0], [2.25, 6.751, 0.0], [0.0, 6.751, 1.693], [0.0, 2.25, 1.693], [0.0, 0.0, 3.384], [0.0, 4.501, 3.384], [2.25, 4.501, 4.854], [-2.25, 4.501, 4.854], [-2.25, 6.751, 6.324], [2.25, 6.751, 6.324], [0.0, 6.746, 8.036], [0.0, 2.246, 8.036], [0.003, 4.496, 9.744], [-4.497, 4.496, 9.744], [-2.247, 4.492, 11.239], [2.253, 4.492, 11.239], [-2.247, 2.24, 13.356], [-2.247, 6.741, 13.356], [0.003, 8.99, 14.153], [0.003, 4.489, 14.153], [0.003, 8.987, 17.402], [0.003, 4.486, 17.402], [2.253, 6.736, 17.093], [-2.247, 6.736, 17.093], [-2.248, 6.737, 20.539], [2.253, 6.737, 20.539], [0.003, 4.486, 20.517], [0.002, 8.987, 20.517], [0.002, 8.989, 23.632], [0.002, 4.488, 23.632], [2.252, 6.738, 23.97], [-2.248, 6.738, 23.97]]}}], "notes_on_the_results": {"notes": ["at electron barriers under 0.14 eV the Fermi level is inside r²SCAN's own conduction band, whose electrons may hold the barrier up", "a negative interface energy may mean that the two crystals gain by reacting, or may come from where a free chemical potential was put in its range. The barrier is that of the arrangements found, and another search could give a different one", "the search could add or remove atoms at the chemical potentials given, as if from a reservoir, and the interface energy includes what that gained; had the two crystals been their only source, with pure elements left over or the alloy's proportions shifted, the same cells would give −0.29 J/m², or less if those elements reacted in turn", "along (001) this ordered alloy is a stack of pure planes, and the search tried only three of each face's four endings, so which parent compound's layer meets the contact, and a surplus of up to a plane, may come from that limit or from only a slight preference"]}, "run_times": ["structure search with the learned potential PET-MAD (54 atoms): 296 s on 16 vCPUs (AMD EPYC).", "r²SCAN relaxation in our DFT code (54 atoms): 57 s on 16 vCPUs (AMD EPYC).", "r²SCAN single point in our DFT code (54 atoms): 132 s on 16 vCPUs (AMD EPYC)."]}